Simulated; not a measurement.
{"material": "amorphous Si₆₂B₃₁Al₇ oxide", "nominal_atomic_percent": {"Al": 2.49, "B": 11.03, "O": 64.41, "Si": 22.06}, "how_its_cells_were_made": "The learned potential PET-MAD-S 1.6 cooled 6 melts of about 101 atoms (starting temperature 4300 to 4500 K) at 120 K/ps, with its pressure corrected to DFT's, to 45% of their starting temperature, and then to 300 K in a few ps. VASP, in r²SCAN+rVV10 without spin, then relaxed each glass's atoms and volume at 0 K. Springs kept the hot anions from pairing. So fast a quench leaves more disorder than a real glass has, and the composition may really crystallise or unmix.", "cell": "Number 4 of 6. One cell's values scatter about the glass's.", "atoms_in_the_cell": {"Al": 2, "B": 10, "O": 62, "Si": 22}, "structure": {"method": "A learned potential's quench, last relaxed in r²SCAN+rVV10 by our DFT code.", "cubic_cell_side_angstrom": 10.929, "positions_angstrom": {"Al": [[0.76, 8.83, 5.79], [2.87, 2.98, 3.57]], "B": [[2.11, 5.02, 7.09], [10.26, 7.3, 3.75], [6.68, 6.95, 1.77], [8.38, 8.21, 9.05], [10.26, 7.64, 7.75], [0.97, 2.73, 6.89], [6.48, 0.52, 3.27], [2.88, 9.89, 1.95], [5.83, 9.98, 10.68], [1.7, 0.97, 2.8]], "O": [[6.06, 1.18, 2.14], [5.52, 6.99, 2.5], [4.53, 2.94, 3.31], [6.23, 10.16, 6.52], [6.75, 2.22, 9.64], [3.23, 7.02, 1.18], [4.15, 2.58, 9.87], [7.7, 7.26, 9.74], [1.37, 10.39, 5.77], [5.21, 0.21, 10.32], [6.64, 1.21, 4.45], [8.26, 2.91, 7.59], [9.32, 2.36, 9.8], [2.91, 4.1, 0.65], [0.72, 2.76, 10.76], [3.95, 9.18, 2.45], [3.22, 7.08, 3.85], [8.35, 8.77, 5.93], [7.16, 3.35, 3.06], [7.63, 7.92, 1.95], [9.13, 6.8, 4.36], [6.59, 3.69, 5.57], [2.15, 1.46, 4.23], [0.18, 8.15, 4.38], [4.56, 7.16, 8.31], [2.44, 4.53, 4.09], [10.5, 6.96, 2.46], [2.1, 1.94, 6.71], [0.51, 8.1, 7.29], [0.82, 7.03, 0.17], [5.51, 3.53, 0.96], [9.48, 6.73, 7.04], [1.93, 9.28, 1.16], [5.25, 8.8, 10.28], [1.1, 4.09, 6.97], [8.66, 0.35, 6.87], [2.95, 4.97, 8.16], [6.92, 5.94, 0.89], [5.12, 1.18, 7.88], [5.57, 4.89, 7.57], [1.75, 2.46, 2.25], [0.46, 0.34, 2.81], [4.07, 9.69, 8.0], [6.83, 10.13, 3.18], [2.31, 6.02, 6.15], [2.72, 8.26, 9.79], [7.82, 4.6, 9.65], [7.1, 6.31, 5.92], [4.72, 5.18, 10.03], [9.75, 8.14, 8.92], [7.71, 9.25, 8.44], [9.15, 10.06, 2.01], [0.56, 4.75, 1.54], [10.71, 0.27, 0.1], [10.69, 2.1, 6.92], [6.97, 9.99, 0.49], [9.48, 5.83, 0.26], [9.65, 1.84, 1.5], [2.79, 0.28, 2.25], [3.87, 0.21, 5.81], [8.82, 2.4, 5.11], [4.71, 5.47, 5.18]], "Si": [[7.32, 2.7, 4.55], [2.16, 7.89, 0.33], [7.99, 5.91, 10.6], [8.01, 3.08, 9.17], [4.84, 10.76, 7.05], [7.62, 9.53, 1.9], [1.46, 3.53, 1.02], [10.79, 6.15, 1.13], [4.15, 8.51, 9.1], [8.49, 7.13, 5.81], [5.79, 2.79, 2.34], [9.12, 1.91, 6.64], [10.31, 1.86, 10.91], [3.17, 5.76, 4.79], [4.44, 5.57, 8.5], [4.01, 7.55, 2.51], [7.77, 9.91, 6.94], [6.02, 5.11, 6.03], [4.32, 3.85, 10.85], [2.35, 0.71, 5.69], [5.31, 1.54, 9.43], [10.22, 0.28, 1.7]]}}, "density": {"method": "The volume that VASP's r²SCAN+rVV10 gave after the learned potential's quench.", "known_error": "It was 4% from the measured density (root mean square) in 45 oxide glasses and dense films.", "g_per_cm3": 2.25}, "thermal_conductivity": {"method": "Calculated by the harmonic theory of Allen and Feldman, in r²SCAN+rVV10 without spin, by our plane-wave PAW DFT code. That relaxed the cell's atoms again at its volume, to 0.003 eV/Å, and found its force constants by perturbation theory, at 500 eV and Γ. They were interpolated to 4×4×4 wavevectors, with the long-ranged forces of the Born charges. A mode's diffusivity sums its couplings to the others by the heat flux, and we gave that sum's delta function a Gaussian's standard deviation of 1.7 meV, which is four spacings of the lower half of the modes. The modes have Bose–Einstein statistics, and the structure is frozen at every temperature. Anharmonicity, the long free paths of sound waves, any electrons' heat and a film's interfaces are left out.", "known_error": "It usually reads low, and it failed its check on films. For about 55 bulk oxide glasses at room temperature, it gave a median 0.8 of the measured value, and 0.65 to 1.1 for eight in ten. About a quarter of those were measured as diffusivities, which we multiplied by our own heat capacities. For 19 oxide and nitride films the median was 0.8 too, but that range was 0.5 to 1.6, and it predicted the changes between one laboratory's films no better than assuming none. In–Zn and In–Ga–Zn oxides read 0.45 to 0.75, and no oxide of Hf or Zr could be checked. Other temperatures are nearly unchecked, and the cold values can be much lower still, as Si₃N₄'s was at 100 K.", "at_300_k_w_per_m_k": 0.854, "along_x_y_and_z_at_300_k_w_per_m_k": [0.853, 1.01, 0.697], "by_temperature_w_per_m_k": {"100 K": 0.431, "150 K": 0.59, "200 K": 0.704, "250 K": 0.789, "300 K": 0.854, "400 K": 0.947, "500 K": 1.01, "600 K": 1.05}}, "dielectric_response": {"method": "Perturbation theory in r²SCAN+rVV10 by our DFT code, on a shifted 2×2×2 mesh, with the ions' part from the harmonic modes at Γ. One soft mode can dominate that part in a cell.", "known_error": "These weren't themselves checked against measurements. In 356 oxide cells both constants were a median 2% above those of a method in VASP, whose static constant erred by about 25% against measured oxides. That one was 1.6 to 1.8 times too high for five of nine films with much La or Zr, and only 0.4 to 0.6 of the four highest measured constants, those of Nb₂O₅, SrTa₂O₆, LaLuO₃ and a bismuth borate.", "electronic_dielectric_constant": 2.22, "static_dielectric_constant": 4.0, "mean_born_charges_e": {"Al": 2.59, "B": 2.24, "O": -1.6, "Si": 3.24}}, "run_times": ["r²SCAN+rVV10 relaxation, perturbation theory with a field and Allen–Feldman sums in our DFT code (96 atoms): 311 s on 16 vCPUs (AMD EPYC)."]}